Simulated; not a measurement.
{"step": "SiI3CH2CHCH2* → SiI2CH2CHCH2* + I*", "face": "NiSi(111)", "about": "Part of a network of reactions for the thermal atomic layer deposition of NiSi on itself. The slab was cut from the crystal at rev-vdW-DF2's lattice (a = 5.156, b = 3.364, c = 5.600 Å), and is 8.2 Å thick, with its lowest 57% of atoms held and Ni and Si outermost. In rev-vdW-DF2 it had the lowest surface energy, by only 1 to 3%, of 39 endings of 9 low-index faces that aren't polar, each in its smallest cell, at chemical potentials midway between those of the film's equilibria with its two neighbouring solids. In rev-vdW-DF2's tests of this slab with Cl, CO and an adatom, a finer k-mesh than the energies' moved an energy of adsorption by up to 0.01 eV (0.8%), a wider cell (where the site was the same) by 0.009 eV (0.7%), and more held layers by 0.03 eV (2.3%), where the percentages are of those energies' mean size.", "method": "Plane-wave PAW DFT in our DFT code. rev-vdW-DF2 made the structures and vibrations, from starts that learned potentials proposed, and r²SCAN+rVV10, optB88-vdW and RPBE are single points on those structures. optB88-vdW is close kin to rev-vdW-DF2, so their agreement shows little, and RPBE has no dispersion, so it binds large fragments too weakly. A star marks what is adsorbed. Each fragment is alone in its cell on a clean face, where a film that grows is crowded and rough. Energies are electronic, with no zero-point energy unless they say so. The slab is Ni42Si48, with its lowest 51 atoms held, in a cell of 1.16 nm² by 27.5 Å, with a dipole correction. Its k-mesh is 2×2 shifted for structures and 3×3 shifted for energies, which are extrapolated from a Gaussian smearing of 0.2 eV. Each energy had a search for lower electronic states. rev-vdW-DF2's also tested for a magnet, and the other methods have spin only where it found one. Wavenumbers are with the slab held still, so by the reduced mass the stretch of a bond to one of its atoms is too low, by up to about half where that atom is much the lighter. Reactants and products are each at their lowest found, and apart, from runs that aren't among those timed here. For a metal complex that any cycle doses, a whole silane, H2, O2, O3 and N2O, that is only among the forms in which it lands from the gas. Free molecules and solids were relaxed in rev-vdW-DF2 too, in cells and meshes of their own, and each method has one cutoff for them and the slab. Atoms count as bonded within 1.22 times the sum of their covalent radii plus 0.1 Å, and hollows of different stacking aren't told apart.", "search": "The learned potential PET-MAD began 18 scans and 40 guesses with the bonds half made, and refined the lowest, which it also tried at 24 other places. Another learned potential climbed from 32 copies of the lowest tops. DFT tried 2 of the lowest paths, and a lower one may exist. Moves between sites and conformers are taken to be faster than the step. One calculator jumped between all these structures, which is the likely cause of any warning on its trajectory's energy.", "known_errors": ["Against 15 barriers of small molecules on Ru, Rh, Ir and NiAl, derived from measurements (three are those of functionals that match molecular beams, one of them RPBE), the mean absolute error was 0.41 eV (46% of the mean size) in rev-vdW-DF2, 0.50 (55%) in r²SCAN+rVV10, 0.35 (39%) in optB88-vdW and 0.16 (18%) in RPBE. On average rev-vdW-DF2 put the 7 from the gas 0.56 eV (77%) too low, the 5 splittings on the surface 0.29 eV (31%) too low and the 3 recombinations 0.28 eV (22%) too high. In rev-vdW-DF2, 29 differences between them of over 0.2 eV (0.87 on average) were 58% off, and 86% had the right sign. So rev-vdW-DF2 missed our pass mark (0.2 eV and 25%, with differences under 50% off and 85% right in sign). RPBE met it. Trends between faces are barely tested. No measured case had a halogen, a precursor or a large ligand, or was on Mo or a silicide.", "A random 162 steps were searched again on PET-MAD alone, about three times as hard and from another seed. In rev-vdW-DF2 its top was over 0.1 eV lower (about 14% of a typical barrier) in 24, and that much higher in 11. Only 10 of the lower ones were converged saddles that lead to the products, and those were at most 0.5 eV lower.", "As a test of the program alone, VASP made r²SCAN+rVV10 single points on the same structures for 1099 steps of smaller fragments without spin. Its barriers differed from our DFT code's by a mean 0.004 eV (0.6% of their mean size), and by at most 0.03."], "outcome": "The top is a saddle that was converged on DFT's forces, with a negative curvature along its mode. DFT relaxations from its two sides gave the structures before and after it. Those could stop at 0.05 eV/Å, so either may be a shelf and no true minimum.", "top_above_the_reactants_eV": {"rev-vdW-DF2": 0.34, "r²SCAN+rVV10": 0.35, "optB88-vdW": 0.41, "RPBE": 0.67, "range": "0.33 eV, 75% of their mean size (0.07 eV without RPBE)"}, "top_above_the_free_molecule_eV": {"rev-vdW-DF2": -1.58, "r²SCAN+rVV10": -1.79, "optB88-vdW": -1.59, "RPBE": 0.24, "range": "2.03 eV, 156% of their mean size (0.21 eV without RPBE)", "signs": "differ, but only by RPBE's"}, "reaction_energy_eV": {"rev-vdW-DF2": -1.77, "r²SCAN+rVV10": -1.98, "optB88-vdW": -1.64, "RPBE": -1.47, "range": "0.51 eV, 30% of their mean size (0.34 eV without RPBE)", "signs": "agree"}, "rates": {"about": "By transition-state theory, at kT/h over the highest in free energy of the top and the two sides, with no tunnelling, diffusion or count of equivalent paths. Where two fragments meet, a constant is per site, and is to be multiplied by both coverages. The adsorbate's atoms vibrate harmonically on a rigid slab, with imaginary modes and those under 50 cm⁻¹ raised to that, which understates the entropy of what is loosely bound.", "°C": [200, 300, 400], "forward": {"rev-vdW-DF2_zero_point_change_to_the_top_eV": -0.03, "rev-vdW-DF2_prefactor_over_the_top_at_300_°C_per_s": "3.1e+12", "log10_rate_constant_per_s": {"rev-vdW-DF2": [9.1, 9.7, 10.2], "r²SCAN+rVV10": [9.0, 9.6, 10.1], "optB88-vdW": [8.4, 9.1, 9.7], "RPBE": [5.6, 6.9, 7.7], "range": [3.5, 2.8, 2.5], "range_without_RPBE": [0.7, 0.6, 0.5]}}, "backward": {"rev-vdW-DF2_zero_point_change_to_the_top_eV": -0.02, "rev-vdW-DF2_prefactor_over_the_top_at_300_°C_per_s": "2.6e+12", "log10_rate_constant_per_s": {"rev-vdW-DF2": [-9.9, -6.0, -3.2], "r²SCAN+rVV10": [-12.3, -7.9, -4.9], "optB88-vdW": [-9.3, -5.5, -2.8], "RPBE": [-10.2, -6.3, -3.5], "range": [3.0, 2.4, 2.1], "range_without_RPBE": [3.0, 2.4, 2.1]}}, "from_the_gas": {"about": "Of an ideal gas that is trapped at every collision, and then either leaves or takes this step, on 15 sites a nm².", "collisions_per_site_and_s_at_10_Pa": [3800.0, 3500.0, 3200.0], "log10_chance_per_collision": {"rev-vdW-DF2": [0.0, 0.0, 0.0], "r²SCAN+rVV10": [0.0, 0.0, 0.0], "optB88-vdW": [0.0, 0.0, 0.0], "RPBE": [-10.6, -10.0, -9.6], "range": [10.6, 10.0, 9.6], "range_without_RPBE": [0.0, 0.0, 0.0]}}}, "in_rev-vdW-DF2": {"apart": {"SiI3CH2CHCH2*": "C to 1 Si (×2)", "SiI2CH2CHCH2*": "C to 1 Si (×2); Si to 1 Ni; I to 1 Si", "I*": "I to 1 Si"}, "along_the_path": {"before": {"eV_against_the_top_on_the_structures_mesh": -0.13, "parting_Si9–I12_Å": 2.56, "bonded": "C to 1 Si (×2); I to 1 Si"}, "top": {"eV_against_the_top_on_the_structures_mesh": 0.0, "parting_Si9–I12_Å": 2.77, "bonded": "C to 1 Si (×2); I to 1 Si"}, "after": {"eV_against_the_top_on_the_structures_mesh": -1.3, "parting_Si9–I12_Å": 3.71, "bonded": "C to 1 Si (×2); Si to 1 Ni; I to 1 Si"}}, "at_the_top": {"bonds_to_the_slab_Å": {"C1–Si(s)": [1.94], "C4–Si(s)": [1.93], "I12–Si(s)": [2.67]}, "own_bonds_Å": {"C1–C4": 1.54, "C4–C6": 1.52, "C6–Si9": 1.92, "Si9–I10": 2.48, "Si9–I11": 2.51, "Si9–I12": 2.77}, "bader_charge_e": -1.28, "bader_charges_e": {"C1": -0.63, "C4": -0.57, "C6": -0.63, "Si9": 1.58, "I10": -0.41, "I11": -0.45, "I12": -0.28}, "work_function_eV": {"clean": 4.92, "with_it": 4.6}, "largest_move_of_a_slab_atom_Å": 0.3, "wavenumbers_cm-1": "56i 18 30 40 48 58 62 83 98 147 176 205 251 320 346 395 457 542 649 686 721 938 981 1026 1033 1082 1134 1190 1252 1356 1375 2836 2889 2913 2952 2971", "structure_Å": "C1 0.00 0.00 1.59; H2 -0.88 -0.64 1.78; H3 0.74 -0.21 2.38; C4 -0.42 1.48 1.59; H5 0.50 2.09 1.75; C6 -1.43 1.81 2.67; H7 -2.40 1.31 2.49; H8 -1.07 1.49 3.66; Si9 -1.81 3.66 3.00; I10 0.27 5.00 2.89; I11 -2.56 3.56 5.40; I12 -3.79 5.52 2.46; Si(s) 0.76 -0.48 -0.13; Si(s) -1.00 1.89 -0.21; Si(s) -3.05 5.73 -0.09"}}, "notes": ["SiI3CH2CHCH2* is taken as it lands from the gas, with no full bond from its Si to the slab. A form with one may be much lower, and may be the one in which it lands on another face."], "run_times": ["a search for a fragment's poses with the learned potential PET-MAD (102 atoms): 1,088 s on 16 vCPUs (Intel Xeon).", "a search for a step's saddles with the learned potential PET-MAD (102 atoms): 1,483 s on 16 vCPUs (Intel Xeon).", "rev-vdW-DF2 search for a saddle and its ends in our DFT code, with the learned potential PET-MAD choosing the steps (102 atoms): 706 s on 16 vCPUs (AMD EPYC).", "rev-vdW-DF2 relaxation of a slab in our DFT code (90 atoms): 40 s on 16 vCPUs (AMD EPYC).", "rev-vdW-DF2 single point on a slab in our DFT code, with a search for lower electronic states, 3 runs (90 to 102 atoms): 25 to 428 s each on 16 vCPUs (AMD EPYC).", "r²SCAN+rVV10 single point on a slab in our DFT code, with a search for lower electronic states, 2 runs (90 to 102 atoms): 171 to 184 s each on 16 vCPUs (AMD EPYC).", "optB88-vdW single point on a slab in our DFT code, with a search for lower electronic states, 2 runs (90 to 102 atoms): 38 to 56 s each on 16 vCPUs (AMD EPYC).", "RPBE single point on a slab in our DFT code, with a search for lower electronic states, 2 runs (90 to 102 atoms): 40 to 46 s each on 16 vCPUs (AMD EPYC).", "searches for saddles and their ends with a learned potential, and not DFT (102 atoms): 11 s on one shared H100.", "rev-vdW-DF2 force constants of an adsorbate by finite differences in our DFT code, 2 runs (102 atoms): 608 s each on 16 vCPUs (AMD EPYC)."]}